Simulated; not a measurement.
{"formula": "Sb2S3", "space_group": "C2/m", "property": "point defect", "of": {"defect": "Sb vacancy", "site": ["Sb", "4i", 0.2461, 0, 0.6832]}, "method": {"name": "r²SCAN+rVV10 supercell at one k-point, searched from several starting structures in PBEsol, corrected for its size, and set against HSE06's band edges", "program": "VASP 6.6.1, with our DFT code for the band edges and the permittivity, and pydefect 0.10.1 for the correction", "known_error": "This sort of defect wasn't checked systematically, but donors' levels deeper than 0.1 eV were 0.4 eV from measured ones on average, and anion vacancies' 0.6 eV; formation energies were 0.5 eV off for Schottky and Frenkel pairs, nearly all in halides, and a like calculation of neutral oxygen vacancies was 0.8 eV off."}, "notes": ["Charges from +1 to −3 were calculated, in a supercell of 50 atoms whose images lie 9.5 Å apart. There, at one mean-value k-point, away from Γ, VASP relaxed 33 defect structures with PBEsol, and then, with r²SCAN+rVV10, the best at each charge that the defect held. A relaxation stops, often at its first step in the second functional, once it is predicted to gain under 4 meV more in the first or 8 meV in the second, and that gain is counted. One that runs out of steps may have up to 50 meV left. The size correction (after Kumagai and Oba) uses a static permittivity of 7 to 92 by axis. Of two sites it is on the one that is lowest at a charge of −3, by 0.12 eV in PBEsol. Its other charges were started only there, and on another site its levels may differ.", "At a charge of −1 or above, the vacancy's holes can bond the anions around it in many ways. So further starting structures brought those anions together, or moved one towards the empty site. The most promising new structures, if any, were also relaxed in r²SCAN+rVV10, and count where it finds them clearly lower. A still lower one isn't ruled out.", "Only the nearest neighbours are listed, so longer bonds may be left out.", "The remaining notes are on the crystal's structure and ground state.", "The gap in r²SCAN+rVV10 is typically 20 to 30% too narrow, by our tests."], "caution": "Some of these results are doubtful; see the notes after them.", "structure": {"cell": {"a": 14.374, "b": 3.793, "c": 9.482, "beta": 97.82}, "sites": [["Sb", "4i", 0.0068, 0, 0.2928], ["Sb", "4i", 0.2461, 0, 0.6832], ["S", "4i", 0.1509, 0, 0.1715], ["S", "4i", 0.3533, 0, 0.5034], ["S", "4i", 0.4301, 0, 0.1468]], "relaxed_in": "r²SCAN+rVV10", "starting_structure": "a guess, made by putting other elements into another crystal's structure, and relaxing or resizing it with learned potentials"}, "values": {"host_band_gap_eV": 1.76, "stable_charges": [1, -3], "further_charges_may_be_stable": true, "transition_levels": [{"charges": "+1/-3", "above_valence_band_eV": 0.71, "below_conduction_band_eV": 1.05}], "formation_energy_with_fermi_level_at_valence_band_top_eV": {"+1": 0.51, "0": 1.98, "-1": 2.08, "-3": 3.36}, "formation_energy_with_fermi_level_in_mid_gap_eV": 0.71, "growth_for_these_energies": {"favours_the_defect": "most", "chemical_potentials_from_elements_at_0_K_eV": {"Sb": -0.46}, "in_equilibrium_with": ["solid SbS₂ (structure by analogy)"]}, "opposite_growth": {"chemical_potentials_from_elements_at_0_K_eV": {"Sb": -0.04}, "in_equilibrium_with": ["solid SbS (structure by analogy)"], "adds_to_formation_energy_eV": 0.42}}, "ground_state": {"method": "r²SCAN+rVV10", "program": "our DFT code", "energy_above_hull_meV_per_atom": 41, "magnetic_order": "none"}, "notes_on_the_results": {"notes": ["Aligned by the mean electrostatic potential, HSE06's valence-band top lies 0.26 eV below r²SCAN+rVV10's, and its conduction-band bottom 0.16 eV above r²SCAN+rVV10's, whose gap is 1.34 eV with the supercell's settings. These values leave out spin–orbit coupling, which narrows the ground state's gap by 0.04 eV. Unless it is said below, a deep level stays put while those edges move, so its depth changes by that edge's shift.", "The level (+1/−3) takes more than one electron at once (negative U), and there the charge 0 lies 0.76 eV higher, −1 lies 0.15 eV higher and −2 lies 0.56 eV higher by a hydrogen-like estimate.", "At a charge of −3, its 5 nearest S (at first 2.45 to 2.84 Å away) move by up to 0.2 Å outwards and 0.1 Å inwards. At a charge of +1, one S atom nearby moves 2.1 Å, into the empty site, and then has 2 S at 2.08 Å.", "At a charge of −1 it or the atoms near it can rearrange, but the best such structure that was found misses being stable by 0.15 eV where it comes nearest: one S atom nearby moves 1.3 Å towards the site, and then has 1 S at 2.07 Å.", "With the Fermi level at the valence-band top, S on Sb's site and a distant vacancy of S together cost 0.6 eV less, so there this vacancy may turn into such a pair.", "With the Fermi level less than 0.65 eV below the conduction-band bottom its energy is below zero, so it would form until it had pushed the Fermi level back.", "The remaining notes are on the crystal's structure and ground state.", "Started from a learned potential's guess instead, DFT relaxes the crystal into another form, with space group C2/m and 24.91 Å³ per atom, which is 13 meV per atom lower.", "The crystal lies 41 meV per atom above another structure of this formula, one from the Materials Project in space group Pnma."]}, "run_times": {"this_property": ["Our DFT code, r²SCAN single point, 2 runs (10 atoms): 8 s (40 k-points) and 14 s (144 k-points) on 4 vCPUs (AMD EPYC).", "Our DFT code, r²SCAN single point with band energies (10 atoms, 40 k-points, bands at 98 k-points): 8 s on 16 vCPUs (AMD EPYC).", "Our DFT code, r²SCAN single point with band energies, 4 runs (10 atoms): from 8 s (40 k-points, bands at 10 k-points) to 21 s (80 k-points, bands at 4 k-points) on 4 vCPUs (AMD EPYC), summing to 55 s.", "Our DFT code, HSE06 single point with band energies (10 atoms, 60 k-points, bands at 6 k-points): 2.8 min on 16 vCPUs (AMD EPYC).", "Our DFT code, r²SCAN DFPT Γ-point phonons, permittivity and Born charges with their ground state (10 atoms, 108 k-points, further k-points of its own for the field's response): 50 s on 16 vCPUs (AMD EPYC).", "Our DFT code, r²SCAN DFPT Γ-point phonons with their ground state (10 atoms, 432 k-points): 79 s on 16 vCPUs (AMD EPYC).", "pydefect, finite-size charge corrections, 36 runs: 2 to 4 s each on 4 vCPUs, summing to 87 s.", "Its runs, timed or not, include those on the perfect crystal, and any on an element, but not those behind its hull of competing phases."]}}